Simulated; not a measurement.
{"step": "hfac* → CHC(CF3)O* + CF3CO*", "abbreviations": {"hfac": "hexafluoroacetylacetonate, C5HO2F6"}, "face": "Ir(100)", "about": "Part of a network of reactions for the thermal atomic layer deposition of Ir on itself. The slab was cut from the crystal at rev-vdW-DF2's lattice (a = 3.859 Å), and is 7.7 Å thick, with its lowest 60% of atoms held. In rev-vdW-DF2 its surface energy is 22% above that of the lowest face that was tried, (111). In rev-vdW-DF2's tests of this slab with Cl, CO and an adatom, a finer k-mesh than the energies' moved an energy of adsorption by up to 0.009 eV (0.5%), a wider cell (where the site was the same) by 0.02 eV (0.9%), and more held layers by 0.06 eV (3.3%), where the percentages are of those energies' mean size. This face is as it was cut. A real clean Ir(100) takes on a denser, nearly hexagonal top layer, which many adsorbates undo, and which wasn't calculated.", "method": "Plane-wave PAW DFT in our DFT code. rev-vdW-DF2 made the structures and vibrations, from starts that learned potentials proposed, and r²SCAN+rVV10, optB88-vdW and RPBE are single points on those structures. optB88-vdW is close kin to rev-vdW-DF2, so their agreement shows little, and RPBE has no dispersion, so it binds large fragments too weakly. A star marks what is adsorbed. Each fragment is alone in its cell on a clean face, where a film that grows is crowded and rough. Energies are electronic, with no zero-point energy unless they say so. The slab is Ir125, with its lowest 75 atoms held, in a cell of 1.86 nm² by 25 Å, with a dipole correction. Its k-mesh is 2×2 shifted for structures and 3×3 shifted for energies, which are extrapolated from a Gaussian smearing of 0.2 eV. Each energy had a search for lower electronic states. rev-vdW-DF2's also tested for a magnet, and the other methods have spin only where it found one. Wavenumbers are with the slab held still, so by the reduced mass the stretch of a bond to one of its atoms is too low, by up to about half where that atom is much the lighter. Reactants and products are each at their lowest found, and apart, from runs that aren't among those timed here. Atoms count as bonded within 1.22 times the sum of their covalent radii plus 0.1 Å, and hollows of different stacking aren't told apart.", "search": "The learned potential PET-MAD began 18 scans and 40 guesses with the bonds half made, and refined the lowest, which it also tried at 24 other places. Another learned potential climbed from 32 copies of the lowest tops. DFT tried 2 of the lowest paths, and a lower one may exist. Moves between sites and conformers are taken to be faster than the step. One calculator jumped between all these structures, which is the likely cause of any warning on its trajectory's energy.", "known_errors": ["Against 15 barriers of small molecules on Ru, Rh, Ir and NiAl, derived from measurements (three are those of functionals that match molecular beams, one of them RPBE), the mean absolute error was 0.41 eV (46% of the mean size) in rev-vdW-DF2, 0.50 (55%) in r²SCAN+rVV10, 0.35 (39%) in optB88-vdW and 0.16 (18%) in RPBE. On average rev-vdW-DF2 put the 7 from the gas 0.56 eV (77%) too low, the 5 splittings on the surface 0.29 eV (31%) too low and the 3 recombinations 0.28 eV (22%) too high. In rev-vdW-DF2, 29 differences between them of over 0.2 eV (0.87 on average) were 58% off, and 86% had the right sign. So rev-vdW-DF2 missed our pass mark (0.2 eV and 25%, with differences under 50% off and 85% right in sign). RPBE met it. Trends between faces are barely tested. No measured case had a halogen, a precursor or a large ligand, or was on Mo or a silicide.", "A random 162 steps were searched again on PET-MAD alone, about three times as hard and from another seed. In rev-vdW-DF2 its top was over 0.1 eV lower (about 14% of a typical barrier) in 24, and that much higher in 11. Only 10 of the lower ones were converged saddles that lead to the products, and those were at most 0.5 eV lower.", "As a test of the program alone, VASP made r²SCAN+rVV10 single points on the same structures for 1099 steps of smaller fragments without spin. Its barriers differed from our DFT code's by a mean 0.004 eV (0.6% of their mean size), and by at most 0.03."], "outcome": "The top is a saddle that was converged on DFT's forces, with a negative curvature along its mode. DFT relaxations from its two sides gave the structures before and after it. Those could stop at 0.05 eV/Å, so either may be a shelf and no true minimum.", "top_above_the_reactants_eV": {"rev-vdW-DF2": 0.58, "r²SCAN+rVV10": 0.59, "optB88-vdW": 0.59, "RPBE": 0.5, "range": "0.09 eV, 16% of their mean size (0.01 eV without RPBE)"}, "reaction_energy_eV": {"rev-vdW-DF2": -0.63, "r²SCAN+rVV10": -0.76, "optB88-vdW": -0.58, "RPBE": -0.61, "range": "0.18 eV, 28% of their mean size (0.18 eV without RPBE)", "signs": "agree"}, "rates": {"about": "By transition-state theory, at kT/h over the highest in free energy of the top and the two sides, with no tunnelling, diffusion or count of equivalent paths. Where two fragments meet, a constant is per site, and is to be multiplied by both coverages. The adsorbate's atoms vibrate harmonically on a rigid slab, with imaginary modes and those under 50 cm⁻¹ raised to that, which understates the entropy of what is loosely bound.", "°C": [200, 300, 400], "forward": {"rev-vdW-DF2_zero_point_change_to_the_top_eV": -0.05, "rev-vdW-DF2_prefactor_over_the_top_at_300_°C_per_s": "8.5e+12", "log10_rate_constant_per_s": {"rev-vdW-DF2": [7.2, 8.2, 9.0], "r²SCAN+rVV10": [7.1, 8.1, 8.9], "optB88-vdW": [7.1, 8.2, 8.9], "RPBE": [8.1, 9.0, 9.6], "range": [1.0, 0.9, 0.7], "range_without_RPBE": [0.1, 0.1, 0.1]}}, "backward": {"rev-vdW-DF2_zero_point_change_to_the_top_eV": 0.01, "rev-vdW-DF2_prefactor_over_the_top_at_300_°C_per_s": "4.6e+12", "log10_rate_constant_per_s": {"rev-vdW-DF2": [-0.3, 1.9, 3.5], "r²SCAN+rVV10": [-1.9, 0.7, 2.5], "optB88-vdW": [0.1, 2.3, 3.9], "RPBE": [0.8, 2.9, 4.3], "range": [2.7, 2.2, 1.8], "range_without_RPBE": [2.0, 1.6, 1.4]}}}, "in_rev-vdW-DF2": {"apart": {"hfac*": "O to 1 Ir (×2); C to 1 Ir (×2); C to 2 Ir", "CHC(CF3)O*": "C to 2 Ir; C to 1 Ir; O to 2 Ir", "CF3CO*": "O to 2 Ir; C to 2 Ir"}, "along_the_path": {"before": {"eV_against_the_top_on_the_structures_mesh": -0.57, "parting_C2–C3_Å": 1.48, "bonded": "O to 1 Ir (×2); C to 1 Ir (×2); C to 2 Ir"}, "top": {"eV_against_the_top_on_the_structures_mesh": 0.0, "parting_C2–C3_Å": 2.03, "bonded": "O to 1 Ir (×2); C to 1 Ir (×2); C to 2 Ir"}, "after": {"eV_against_the_top_on_the_structures_mesh": -0.9, "parting_C2–C3_Å": 3.0, "bonded": "O to 2 Ir; C to 2 Ir (×2); C to 1 Ir; O to 1 Ir"}}, "at_the_top": {"bonds_to_the_slab_Å": {"O1–Ir(s)": [2.1], "C2–Ir(s)": [2.0], "C3–Ir(s)": [2.1, 2.14], "C5–Ir(s)": [2.17], "O6–Ir(s)": [2.01]}, "own_bonds_Å": {"O1–C2": 1.27, "C3–C5": 1.47, "C5–O6": 1.34, "C5–C7": 1.54, "C7–F8": 1.35, "C7–F9": 1.35, "C7–F10": 1.35, "C2–C11": 1.55, "C11–F12": 1.35, "C11–F13": 1.35, "C11–F14": 1.35}, "bader_charge_e": -0.99, "bader_charges_e": {"O1": -1.0, "C2": 0.71, "C3": -0.27, "C5": 0.59, "O6": -0.95, "C7": 1.78, "F8": -0.63, "F9": -0.61, "F10": -0.63, "C11": 1.8, "F12": -0.64, "F13": -0.62, "F14": -0.61}, "work_function_eV": {"clean": 5.81, "with_it": 5.98}, "d_band_centre_of_the_bonded_atoms_when_clean_eV": -2.03, "largest_move_of_a_slab_atom_Å": 0.24, "wavenumbers_cm-1": "191i 41 53 60 65 68 72 149 169 185 206 245 266 279 317 381 410 465 469 490 512 530 557 589 603 653 670 708 764 887 917 997 1078 1098 1106 1125 1139 1169 1212 1224 1356 3058", "structure_Å": "O1 0.00 0.00 2.05; C2 -0.07 1.27 2.00; C3 1.70 2.22 1.70; H4 1.66 3.14 2.30; C5 2.78 1.30 2.08; O6 2.75 -0.04 1.99; C7 3.67 1.74 3.25; F8 3.78 3.08 3.35; F9 3.15 1.28 4.42; F10 4.92 1.23 3.13; C11 -0.61 1.92 3.29; F12 -0.55 3.26 3.26; F13 -1.90 1.55 3.44; F14 0.08 1.49 4.37; Ir(s) 0.20 -0.66 0.06; Ir(s) 0.16 2.16 0.22; Ir(s) 3.09 2.19 0.12; Ir(s) 2.97 -0.61 0.07"}}, "notes": ["Whatever has over nine atoms other than H is in a wider cell than the rest. Each energy is taken against its own cell's clean slab."], "run_times": ["a search for a fragment's poses with the learned potential PET-MAD (139 atoms): 1,289 s on 16 vCPUs (AMD EPYC).", "a search for a step's saddles with the learned potential PET-MAD (139 atoms): 1,895 s on 16 vCPUs (AMD EPYC).", "rev-vdW-DF2 search for a saddle and its ends in our DFT code, with the learned potential PET-MAD choosing the steps (139 atoms): 2,960 s on 16 vCPUs (Intel Xeon).", "rev-vdW-DF2 relaxation of a slab in our DFT code (125 atoms): 186 s on 16 vCPUs (Intel Xeon).", "a run of our DFT code that needed more memory, 2 runs (125 to 139 atoms): 333 to 450 s each on 16 vCPUs (AMD EPYC, Intel Xeon).", "rev-vdW-DF2 single point on a slab in our DFT code, with a search for lower electronic states, 2 runs (125 to 139 atoms): 863 to 930 s each on 32 vCPUs (Intel Xeon).", "r²SCAN+rVV10 single point on a slab in our DFT code, with a search for lower electronic states, 2 runs (125 to 139 atoms): 405 to 744 s each on 16 vCPUs (AMD EPYC, Intel Xeon).", "optB88-vdW single point on a slab in our DFT code, with a search for lower electronic states, 2 runs (125 to 139 atoms): 155 to 165 s each on 16 vCPUs (AMD EPYC).", "RPBE single point on a slab in our DFT code, with a search for lower electronic states, 2 runs (125 to 139 atoms): 231 to 343 s each on 16 vCPUs (Intel Xeon).", "rev-vdW-DF2 single point on a slab in our DFT code, with a search for lower electronic states (125 atoms): 291 s on 16 vCPUs (Intel Xeon).", "searches for saddles and their ends with a learned potential, and not DFT (139 atoms): 21 s on one shared H100.", "rev-vdW-DF2 force constants of an adsorbate by finite differences in our DFT code, 3 runs (139 atoms): 2,065 to 4,443 s each on 16 vCPUs (Intel Xeon)."]}